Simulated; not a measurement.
{"material": "amorphous SiO₂/largely crystalline HfO₂ with an oxide layer of 75% Ge and 25% Be", "family": "dipole layers between amorphous silica and largely crystalline hafnia", "design": {"dopant": "Ge", "codopant": "Be", "share": 25}, "added_cations_1e14_per_cm2": {"Be": 1.81, "Ge": 5.44}, "method": "Learned potentials made this structure. NEP89 quenched the two films, and PET-MAD relaxed them, and then, with every mass set to 25 u, melted the middle of the stack at 5000 K, held it at 3200 K for 4.5 ps, cooled it to 1400 K in 9 ps and then to 100 K, and relaxed it. r²SCAN at 500 eV (PAW, Γ point, dipole correction) then relaxed it for up to 12 steps, towards 0.12 eV/Å. Atoms tagged 0 stayed where the potentials put them, and those tagged 2 moved as one body. The undoped stacks' and crystalline oxides' values were calculated beforehand in the DFT code, with the same PAW files. A threshold shift is the vacuum step of a blank, which is the same stack with a layer of HfO₂, less this stack's.", "check_against_measurements": "This method missed its check: for six elements, differences between mean shifts were 0.32 V off, where 0.25 was allowed and predicting no change gives 0.44. That supports a large change's direction, and not its size. The other quantities are unchecked. No measured shift was compared for Be. No measured shift was compared for Ge.", "limits": "There is no silicon channel, gate metal or fixed charge, and the layer was put at the interface by hand. The potentials have no explicit long-range electrostatics. PET-MAD's energies favour large dipoles more than r²SCAN's do, so it probably exaggerates differences between layers. The slab's free faces can set its gap. The melt's height is fixed by an assumed volume for each oxide, which the added thickness mostly repeats.", "note": "This is one small glass. Its step scatters from glass to glass by 0.6 to 1.2 V, depending on the layer, so only the mean of many is a prediction. A state's shares are as the DFT code divides it among the atoms, and another division would give other shares.", "zero_of_the_shifts": "The blank only adds HfO₂ to HfO₂, which should shift nothing, yet its vacuum step lies 0.26 ± 0.05 V from that of the stack with no layer, for an unknown cause. So the zero of these shifts is unsure by about that much, and those from the blank were mostly more negative than the measured ones. This layer's mean shift is negative from the blank and positive from the stack with no layer, so the calculation doesn't show which way it moves a threshold.", "threshold_shift_of_all_cells_V": {"mean": -0.013, "standard_error": 0.083, "cells": 125, "mean_from_the_stack_with_no_layer": 0.26}, "r2SCAN": {"vacuum_step_hafnia_less_silica_eV": -0.851, "slab_gap_eV": 3.723, "highest_filled_state_shares": {"O": 0.95, "Si": 0.0, "Hf": 0.05, "Ge": 0.0, "Be": 0.0}, "lowest_empty_state_shares": {"O": 0.6, "Si": 0.05, "Hf": 0.1, "Ge": 0.24, "Be": 0.01}, "threshold_shift_V": -0.978, "largest_force_left_eV_per_angstrom": 0.11, "dopants": {"Be": {"effective_coordination_number": 2.99, "oxygen_bond_angstrom": 1.573, "share_of_its_oxygens_on_Si": 0.33, "share_of_its_oxygens_on_Hf": 0.67}, "Ge": {"effective_coordination_number": 4.25, "oxygen_bond_angstrom": 1.773, "share_of_its_oxygens_on_Si": 0.3, "share_of_its_oxygens_on_Hf": 0.57}}, "Si_O_Si_bridges": 42, "oxygens_on_one_Si": 12, "O_O_bonds": 0}, "structure_from_the_learned_potentials": {"cell_angstrom": [10.5, 10.5, 29.0], "elements": "O O Si O O Si O O O O Si Si O Si O O Si Si Si O Si O O O Si Si O O O O Si Si O O O O Si O O O O O Si O Si Si O Si O O O O Si O O O O O O O O Si O Si Si Si O O Si O O O O O Hf O O O O O O Hf Hf Hf Hf O Hf Hf O O O O O O O Hf O Hf O O O O O O Hf O Hf Hf O O Hf O Hf O O O O O Hf Hf Hf O O Hf O O O Hf O O O Hf Hf O O Hf O O O O Hf Hf O O O O O O O O O Ge Ge Be O Ge O O Ge O Ge Ge O Be O O", "tags": "1001110011011110011100101001010001101000000101000011000101100111111101012112212121111221111122222121122112221122212211111111222211122122121122221111111111111111111111", "positions_angstrom": [[5.989, 6.894, 11.047], [4.109, 6.675, 7.526], [1.584, 4.051, 8.049], [6.207, 9.376, 12.255], [1.462, 5.975, 12.599], [2.074, 2.924, 10.721], [2.352, 7.379, 5.773], [8.678, 5.124, 7.666], [3.253, 2.007, 10.121], [8.944, 3.514, 9.799], [1.629, 8.667, 6.493], [6.406, 7.731, 12.355], [9.431, 9.64, 12.268], [1.441, 8.954, 9.622], [5.18, 0.254, 10.23], [1.655, 8.47, 8.119], [7.398, 9.168, 8.582], [10.382, 9.457, 13.544], [8.977, 3.638, 13.826], [4.747, 3.382, 13.553], [3.836, 0.393, 6.351], [2.869, 3.189, 7.581], [4.378, 4.09, 18.148], [0.127, 3.354, 7.885], [3.163, 3.075, 13.737], [7.943, 5.652, 6.302], [7.91, 9.407, 5.482], [0.484, 0.965, 18.009], [6.96, 10.434, 7.662], [1.456, 7.559, 10.444], [5.672, 6.67, 7.946], [6.789, 10.482, 6.041], [5.194, 10.15, 5.801], [2.666, 9.955, 9.976], [3.524, 8.016, 12.17], [5.534, 3.272, 6.707], [9.224, 10.089, 10.742], [0.074, 8.82, 6.005], [6.182, 8.06, 8.641], [6.534, 6.389, 6.614], [7.602, 4.289, 5.43], [2.514, 9.981, 6.099], [3.943, 3.288, 6.352], [4.012, 0.27, 12.572], [9.007, 8.393, 6.208], [5.476, 0.252, 11.823], [3.984, 0.674, 7.956], [2.973, 6.073, 6.52], [8.116, 2.613, 7.333], [3.692, 1.853, 5.597], [0.668, 2.129, 10.675], [1.81, 4.174, 9.692], [9.042, 3.619, 8.18], [3.614, 4.779, 5.697], [7.008, 1.477, 5.397], [3.766, 5.638, 10.755], [8.846, 6.849, 5.655], [2.441, 3.208, 12.281], [9.563, 3.172, 12.387], [8.65, 8.45, 7.806], [5.913, 5.393, 8.914], [3.746, 0.589, 9.54], [8.834, 1.147, 10.76], [9.621, 2.536, 10.915], [6.087, 3.231, 12.657], [5.407, 5.493, 10.519], [0.042, 9.72, 9.879], [5.934, 4.179, 11.326], [7.038, 2.917, 6.167], [7.912, 9.426, 10.073], [1.665, 5.462, 7.271], [9.373, 2.677, 15.063], [0.48, 5.998, 23.597], [9.608, 5.148, 14.124], [9.709, 1.119, 16.306], [8.121, 7.74, 21.588], [5.4, 0.744, 21.783], [6.79, 2.788, 19.343], [8.165, 2.488, 23.542], [3.996, 9.475, 19.983], [0.475, 2.498, 23.602], [4.044, 0.727, 15.961], [2.494, 7.829, 19.563], [0.093, 5.9, 18.28], [5.245, 7.935, 15.386], [0.473, 9.501, 23.603], [6.873, 4.239, 23.17], [5.096, 5.984, 18.138], [7.202, 9.25, 18.7], [5.741, 0.726, 18.887], [6.224, 1.638, 12.257], [9.899, 3.924, 18.173], [8.121, 4.237, 21.585], [8.165, 9.485, 23.548], [5.4, 4.244, 21.78], [1.623, 7.75, 23.174], [0.15, 0.746, 21.786], [2.474, 0.913, 19.479], [2.871, 7.755, 21.587], [3.993, 2.397, 19.848], [7.354, 3.699, 13.57], [8.121, 0.736, 21.59], [5.4, 7.747, 21.782], [9.279, 2.333, 19.939], [2.766, 4.32, 19.471], [0.148, 7.749, 21.787], [4.285, 2.495, 22.069], [6.871, 7.74, 23.173], [5.117, 2.147, 16.738], [6.845, 5.366, 18.659], [1.621, 0.749, 23.177], [8.17, 5.984, 23.543], [9.536, 2.494, 22.071], [8.215, 1.26, 17.502], [5.724, 2.492, 23.597], [2.916, 9.5, 23.547], [9.608, 9.536, 17.072], [1.485, 9.702, 19.754], [8.252, 4.236, 19.459], [8.082, 8.193, 17.094], [5.226, 9.359, 18.339], [1.403, 9.539, 13.046], [6.116, 7.516, 17.235], [7.779, 0.752, 19.373], [2.872, 4.247, 21.584], [2.921, 5.999, 23.538], [2.918, 2.502, 23.546], [9.538, 5.993, 22.071], [9.413, 5.864, 19.91], [7.914, 7.363, 12.676], [1.488, 2.722, 19.476], [9.534, 9.496, 22.074], [6.87, 0.739, 23.174], [4.117, 6.008, 19.918], [5.728, 5.993, 23.594], [4.288, 5.996, 22.065], [9.134, 6.608, 17.155], [0.15, 4.244, 21.786], [1.982, 5.005, 17.497], [3.266, 0.329, 17.714], [1.626, 4.247, 23.172], [4.284, 9.496, 22.073], [5.723, 9.492, 23.6], [2.871, 0.753, 21.591], [3.638, 9.213, 14.811], [9.366, 9.868, 19.844], [1.393, 6.558, 15.388], [7.467, 8.192, 15.186], [10.026, 10.477, 14.696], [3.81, 7.793, 18.065], [2.508, 4.217, 14.691], [5.283, 2.466, 18.483], [2.636, 5.419, 15.917], [8.368, 7.706, 14.029], [2.961, 1.703, 14.584], [2.584, 6.728, 11.46], [5.464, 9.813, 16.331], [5.496, 7.239, 13.618], [3.117, 9.39, 13.146], [1.588, 5.95, 19.774], [0.415, 6.281, 13.96], [0.068, 9.614, 18.602], [10.02, 7.872, 14.053], [10.49, 2.596, 18.925], [0.765, 7.925, 18.35], [4.25, 6.127, 16.054]]}, "structure_after_r2SCAN": {"cell_angstrom": [10.5, 10.5, 29.0], "elements": "O O Si O O Si O O O O Si Si O Si O O Si Si Si O Si O O O Si Si O O O O Si Si O O O O Si O O O O O Si O Si Si O Si O O O O Si O O O O O O O O Si O Si Si Si O O Si O O O O O Hf O O O O O O Hf Hf Hf Hf O Hf Hf O O O O O O O Hf O Hf O O O O O O Hf O Hf Hf O O Hf O Hf O O O O O Hf Hf Hf O O Hf O O O Hf O O O Hf Hf O O Hf O O O O Hf Hf O O O O O O O O O Ge Ge Be O Ge O O Ge O Ge Ge O Be O O", "tags": "1001110011011110011100101001010001101000000101000011000101100111111101012112212121111221111122222121122112221122212211111111222211122122121122221111111111111111111111", "positions_angstrom": [[6.068, 6.878, 11.041], [4.109, 6.675, 7.526], [1.584, 4.051, 8.049], [6.267, 9.378, 12.23], [1.514, 5.994, 12.569], [2.127, 2.936, 10.706], [2.352, 7.379, 5.773], [8.678, 5.124, 7.666], [3.315, 2.018, 10.121], [8.969, 3.524, 9.796], [1.629, 8.667, 6.493], [6.491, 7.733, 12.336], [9.487, 9.688, 12.254], [1.479, 8.966, 9.622], [5.237, 0.245, 10.192], [1.655, 8.47, 8.119], [7.398, 9.168, 8.582], [10.477, 9.524, 13.504], [9.051, 3.698, 13.778], [4.825, 3.346, 13.522], [3.836, 0.393, 6.351], [2.869, 3.189, 7.581], [4.512, 4.211, 18.088], [0.127, 3.354, 7.885], [3.23, 3.102, 13.703], [7.943, 5.652, 6.302], [7.91, 9.407, 5.482], [0.618, 1.086, 17.954], [6.96, 10.434, 7.662], [1.526, 7.581, 10.447], [5.672, 6.67, 7.946], [6.789, 10.482, 6.041], [5.194, 10.15, 5.801], [2.707, 9.961, 9.976], [3.605, 8.015, 12.184], [5.534, 3.272, 6.707], [9.263, 10.103, 10.72], [0.074, 8.82, 6.005], [6.182, 8.06, 8.641], [6.534, 6.389, 6.614], [7.602, 4.289, 5.43], [2.514, 9.981, 6.099], [3.943, 3.288, 6.352], [4.087, 0.298, 12.516], [9.007, 8.393, 6.208], [5.554, 0.256, 11.783], [3.984, 0.674, 7.956], [2.973, 6.073, 6.52], [8.116, 2.613, 7.333], [3.692, 1.853, 5.597], [0.725, 2.132, 10.648], [1.846, 4.186, 9.682], [9.042, 3.619, 8.18], [3.614, 4.779, 5.697], [7.008, 1.477, 5.397], [3.821, 5.647, 10.766], [8.846, 6.849, 5.655], [2.498, 3.245, 12.255], [9.643, 3.196, 12.356], [8.65, 8.45, 7.806], [5.913, 5.393, 8.914], [3.788, 0.591, 9.541], [8.887, 1.163, 10.721], [9.679, 2.547, 10.891], [6.161, 3.221, 12.621], [5.455, 5.49, 10.52], [0.077, 9.726, 9.861], [5.983, 4.166, 11.299], [7.038, 2.917, 6.167], [7.942, 9.438, 10.063], [1.665, 5.462, 7.271], [9.477, 2.777, 15.028], [0.584, 6.141, 23.532], [9.654, 5.224, 14.045], [9.844, 1.216, 16.265], [8.224, 7.882, 21.523], [5.504, 0.887, 21.718], [6.93, 2.915, 19.226], [8.269, 2.63, 23.478], [4.103, 9.616, 19.919], [0.579, 2.641, 23.537], [4.142, 0.815, 15.91], [2.616, 7.957, 19.499], [0.213, 6.03, 18.209], [5.359, 8.029, 15.344], [0.577, 9.644, 23.538], [6.977, 4.382, 23.105], [5.22, 6.099, 18.086], [7.313, 9.376, 18.636], [5.856, 0.848, 18.825], [6.316, 1.633, 12.213], [10.016, 4.057, 18.112], [8.224, 4.38, 21.52], [8.269, 9.627, 23.483], [5.504, 4.387, 21.715], [1.726, 7.892, 23.109], [0.254, 0.889, 21.721], [2.577, 1.037, 19.421], [2.974, 7.898, 21.522], [4.108, 2.518, 19.779], [7.427, 3.708, 13.521], [8.224, 0.879, 21.525], [5.504, 7.89, 21.717], [9.399, 2.464, 19.875], [2.881, 4.444, 19.404], [0.252, 7.892, 21.722], [4.388, 2.638, 22.004], [6.975, 7.882, 23.108], [5.202, 2.25, 16.666], [6.967, 5.519, 18.627], [1.724, 0.892, 23.112], [8.274, 6.126, 23.478], [9.64, 2.636, 22.006], [8.33, 1.345, 17.42], [5.828, 2.635, 23.532], [3.02, 9.643, 23.482], [9.734, 9.636, 17.013], [1.601, 9.825, 19.704], [8.37, 4.375, 19.398], [8.196, 8.309, 17.032], [5.339, 9.484, 18.278], [1.487, 9.586, 12.967], [6.237, 7.626, 17.174], [7.898, 0.876, 19.305], [2.975, 4.39, 21.519], [3.025, 6.142, 23.473], [3.022, 2.645, 23.481], [9.642, 6.136, 22.006], [9.53, 6.007, 19.832], [8.01, 7.4, 12.639], [1.603, 2.858, 19.419], [9.638, 9.639, 22.009], [6.973, 0.882, 23.109], [4.227, 6.147, 19.851], [5.831, 6.136, 23.529], [4.392, 6.139, 22.0], [9.25, 6.731, 17.08], [0.254, 4.387, 21.721], [2.103, 5.095, 17.437], [3.377, 0.43, 17.655], [1.729, 4.389, 23.107], [4.387, 9.639, 22.008], [5.827, 9.635, 23.536], [2.975, 0.896, 21.526], [3.737, 9.276, 14.766], [9.482, 9.997, 19.776], [1.48, 6.608, 15.336], [7.58, 8.316, 15.124], [10.162, 10.564, 14.646], [3.929, 7.917, 17.997], [2.63, 4.282, 14.647], [5.398, 2.581, 18.408], [2.756, 5.497, 15.859], [8.467, 7.783, 13.98], [2.989, 1.738, 14.544], [2.652, 6.751, 11.462], [5.578, 9.925, 16.269], [5.604, 7.245, 13.61], [3.198, 9.424, 13.109], [1.707, 6.076, 19.698], [0.482, 6.335, 13.923], [0.192, 9.736, 18.542], [10.114, 7.941, 14.017], [10.609, 2.75, 18.878], [0.893, 8.05, 18.29], [4.352, 6.226, 16.006]]}, "run_times": ["melt and quench of 2 cells with the learned potential PET-MAD, 64 runs (166 atoms): 2,776 to 7,722 s each on 4 vCPUs (AMD EPYC, Intel Xeon).", "r²SCAN relaxation, 128 runs (166 atoms): 108 to 814 s each on 16 vCPUs (AMD EPYC, Intel Xeon).", "HSE06 single point, 4 runs (166 atoms): 473 to 689 s each on 16 vCPUs (AMD EPYC)."]}